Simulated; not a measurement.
{"material": "amorphous Si₈₀Mg₂₀ oxynitride with 16% N", "nominal_atomic_percent": {"Mg": 7.5, "N": 10.0, "O": 52.5, "Si": 30.0}, "how_its_cells_were_made": "The learned potential PET-MAD-S 1.6 cooled 6 melts of about 100 atoms (starting temperature 3900 to 4300 K) at 85 to 94 K/ps, with its pressure corrected to DFT's, to 45% of their starting temperature, and then to 300 K in a few ps. VASP, in r²SCAN+rVV10 without spin, then relaxed each glass's atoms and volume at 0 K. Springs kept the hot anions from pairing. So fast a quench leaves more disorder than a real glass has, and the composition may really crystallise or unmix.", "cell": "Number 4 of 6. One cell's values scatter about the glass's.", "atoms_in_the_cell": {"Mg": 8, "N": 10, "O": 53, "Si": 30}, "structure": {"method": "A learned potential's quench, last relaxed in r²SCAN+rVV10 by our DFT code.", "cubic_cell_side_angstrom": 10.869, "positions_angstrom": {"Mg": [[3.17, 8.68, 2.43], [8.95, 2.38, 8.63], [2.52, 3.98, 9.93], [0.75, 2.41, 8.31], [4.95, 8.86, 4.7], [5.42, 8.78, 10.5], [3.14, 9.12, 7.64], [6.89, 6.55, 9.5]], "N": [[1.38, 8.37, 7.11], [7.05, 3.46, 1.52], [3.12, 0.61, 10.57], [8.99, 3.19, 10.47], [3.54, 5.62, 10.53], [5.2, 1.16, 1.81], [6.29, 4.65, 10.01], [0.23, 5.93, 6.44], [8.87, 4.41, 5.22], [9.84, 2.01, 4.2]], "O": [[3.12, 8.62, 9.8], [4.85, 9.34, 1.35], [2.75, 2.27, 2.02], [4.96, 8.9, 6.67], [9.12, 10.06, 10.18], [7.85, 5.6, 2.81], [7.28, 7.84, 7.72], [3.96, 10.14, 3.59], [1.45, 2.97, 4.0], [1.95, 9.35, 1.21], [10.17, 3.54, 7.55], [6.46, 9.99, 3.37], [5.78, 1.07, 5.87], [2.52, 6.43, 8.3], [7.28, 8.18, 10.6], [5.79, 4.9, 4.05], [10.78, 5.18, 0.51], [5.35, 5.39, 1.59], [10.18, 6.23, 3.81], [6.02, 10.02, 8.94], [8.0, 6.96, 5.14], [0.54, 0.57, 3.15], [4.19, 2.55, 4.18], [10.46, 8.3, 5.24], [3.07, 4.78, 3.13], [1.73, 6.85, 4.26], [3.7, 5.54, 5.52], [9.95, 9.47, 7.77], [7.33, 1.26, 8.21], [5.43, 3.57, 6.21], [4.94, 1.57, 8.88], [2.95, 0.08, 7.88], [8.54, 5.68, 7.47], [10.76, 2.91, 1.75], [6.86, 1.15, 10.7], [8.5, 5.74, 10.41], [5.07, 7.35, 9.15], [10.31, 1.03, 8.64], [7.9, 0.91, 2.16], [8.49, 9.24, 1.79], [0.82, 3.13, 10.15], [4.19, 3.16, 0.18], [8.36, 1.81, 6.19], [6.03, 6.05, 6.51], [7.31, 10.09, 6.63], [0.0, 6.5, 9.04], [4.09, 7.36, 3.64], [8.99, 10.33, 4.1], [9.92, 7.75, 0.23], [0.88, 10.01, 9.74], [2.66, 2.62, 8.5], [6.98, 2.62, 4.23], [0.18, 10.72, 5.73]], "Si": [[2.23, 9.89, 10.64], [8.68, 5.79, 4.17], [5.54, 2.45, 5.05], [3.16, 6.12, 4.08], [10.32, 0.35, 4.37], [3.54, 6.92, 9.51], [0.28, 2.21, 3.13], [1.01, 6.85, 7.76], [2.92, 3.17, 3.36], [10.31, 10.36, 9.1], [6.24, 0.78, 9.3], [5.09, 10.45, 2.49], [7.53, 6.63, 6.65], [6.31, 9.16, 7.52], [4.91, 4.73, 0.11], [9.78, 4.83, 6.7], [3.35, 1.22, 8.88], [6.47, 4.75, 2.55], [0.09, 9.25, 6.49], [0.27, 6.85, 4.96], [8.0, 10.32, 2.84], [10.5, 3.55, 0.27], [7.72, 4.22, 10.79], [6.78, 1.78, 1.37], [10.07, 6.29, 10.46], [8.67, 8.79, 0.24], [8.53, 2.78, 4.87], [7.19, 0.82, 6.63], [3.8, 1.71, 0.89], [5.23, 5.04, 5.58]]}}, "density": {"method": "The volume that VASP's r²SCAN+rVV10 gave after the learned potential's quench.", "known_error": "It was 4% from the measured density (root mean square) in 45 oxide glasses and dense films.", "g_per_cm3": 2.62}, "thermal_conductivity": {"method": "Calculated by the harmonic theory of Allen and Feldman, in r²SCAN+rVV10 without spin, by our plane-wave PAW DFT code. That relaxed the cell's atoms again at its volume, to 0.003 eV/Å, and found its force constants by perturbation theory, at 500 eV and Γ. They were interpolated to 4×4×4 wavevectors, with the long-ranged forces of the Born charges. A mode's diffusivity sums its couplings to the others by the heat flux, and we gave that sum's delta function a Gaussian's standard deviation of 1.5 meV, which is four spacings of the lower half of the modes. The modes have Bose–Einstein statistics, and the structure is frozen at every temperature. Anharmonicity, the long free paths of sound waves, any electrons' heat and a film's interfaces are left out.", "known_error": "It usually reads low, and it failed its check on films. For about 55 bulk oxide glasses at room temperature, it gave a median 0.8 of the measured value, and 0.65 to 1.1 for eight in ten. About a quarter of those were measured as diffusivities, which we multiplied by our own heat capacities. For 19 oxide and nitride films the median was 0.8 too, but that range was 0.5 to 1.6, and it predicted the changes between one laboratory's films no better than assuming none. In–Zn and In–Ga–Zn oxides read 0.45 to 0.75, and no oxide of Hf or Zr could be checked. Other temperatures are nearly unchecked, and the cold values can be much lower still, as Si₃N₄'s was at 100 K.", "at_300_k_w_per_m_k": 1.0, "along_x_y_and_z_at_300_k_w_per_m_k": [1.08, 1.02, 0.914], "by_temperature_w_per_m_k": {"100 K": 0.459, "150 K": 0.666, "200 K": 0.815, "250 K": 0.923, "300 K": 1.0, "400 K": 1.12, "500 K": 1.18, "600 K": 1.23}}, "dielectric_response": {"method": "Perturbation theory in r²SCAN+rVV10 by our DFT code, on a shifted 2×2×2 mesh, with the ions' part from the harmonic modes at Γ. One soft mode can dominate that part in a cell.", "known_error": "These weren't themselves checked against measurements. In 356 oxide cells both constants were a median 2% above those of a method in VASP, whose static constant erred by about 25% against measured oxides. That one was 1.6 to 1.8 times too high for five of nine films with much La or Zr, and only 0.4 to 0.6 of the four highest measured constants, those of Nb₂O₅, SrTa₂O₆, LaLuO₃ and a bismuth borate.", "electronic_dielectric_constant": 2.61, "static_dielectric_constant": 5.45, "mean_born_charges_e": {"Mg": 2.0, "N": -2.03, "O": -1.7, "Si": 3.15}}, "run_times": ["r²SCAN+rVV10 relaxation, perturbation theory with a field and Allen–Feldman sums in our DFT code (101 atoms): 389 s on 16 vCPUs (AMD EPYC)."]}